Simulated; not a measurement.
{"formula": "La2Zr2O7", "space_group": "Fd-3m", "property": "core-level shift in X-ray photoemission", "of": {"line": "O 1s", "reference": "IrO₂, in space group 136"}, "method": {"name": "r²SCAN without spin–orbit coupling, with a core electron taken out of one atom in a supercell of 88 atoms, and the valence electrons relaxed (ΔSCF). Our own script subtracts the reference crystal's result", "program": "VASP 6.6.1, with our DFT code and pydefect 0.10.1 for a charged supercell's images", "known_error": "In our tests on 16 lines of oxides with a gap, 11 shifts were 0.4 to 1.5 eV above the measured ones, by 1.1 on average, and the others, which were Ti's and those of the narrow-gap Bi₂O₂Se, were up to 0.8 below them."}, "notes": ["The hole leaves the supercell charged. The screening part includes a correction of +0.42 eV for its periodic images, with the electrons' permittivity of 4.5 that our DFT code gives in r²SCAN.", "Counted from the valence band's top, as the known error's measurements of such crystals are too, a shift tells as much of that top as of the atom's charge. Counted from the Fermi level, as most spectra are, the line would lie higher by up to that top's real distance from the conduction band. The top is r²SCAN's, whose error differs between kinds of state, so a small shift between two crystals with unlike tops may be the functional's.", "The sites of O are numbered as the structure lists them, and a value without a site is the mean over its atoms.", "A positive shift is a higher binding energy than the reference's. The initial-state part is from the level's depth in the ground state, and the screening part is positive where the hole is screened less well than in the reference. Satellites, vibrations and surfaces are left out.", "The level's depth is from the crystal's own cell, and the screening part from two runs of the supercell with the same settings, with the hole and without. There the hole's atom is a species of its own, and the others may have softer PAW files.", "The reference was calculated at its measured structure.", "The remaining notes are on the crystal's structure and ground state.", "The gap in r²SCAN is typically 20 to 30% too narrow, by our tests."], "caution": "The crystal's structure or ground state is in some doubt; see the notes after the results.", "structure": {"origin_choice": 2, "cell": {"a": 10.814}, "sites": [["La", "16c", 0, 0, 0], ["Zr", "16d", 0.5, 0.5, 0.5], ["O", "8a", 0.125, 0.125, 0.125], ["O", "48f", 0.4184, 0.125, 0.125]], "relaxed_in": "r²SCAN", "starting_structure": "a measured one from the Crystallography Open Database"}, "values": {"binding_energy_from_the_valence_band_top_eV": 527.47, "binding_energy_shift_eV": -2.53, "initial_state_part_eV": -3.96, "screening_part_eV": 1.43, "binding_energy_from_the_valence_band_top_by_site_eV": {"O1": 527.77, "O2": 527.42}, "binding_energy_shift_by_site_eV": {"O1": -2.23, "O2": -2.58}, "initial_state_part_by_site_eV": {"O1": -3.68, "O2": -4.01}, "screening_part_by_site_eV": {"O1": 1.45, "O2": 1.43}, "counted_from": "the valence band's top", "reference_counted_from": "the Fermi level"}, "ground_state": {"method": "r²SCAN", "program": "our DFT code", "energy_above_hull_meV_per_atom": 0, "magnetic_order": "none"}, "notes_on_the_results": {"notes": ["The remaining notes are on the crystal's structure and ground state.", "Learned potentials relaxed some other structures of this formula and put them higher, and DFT didn't calculate them, so one may still be lower."]}, "run_times": {"this_property": ["Our DFT code, r²SCAN DFPT permittivity and Born charges with their ground state (22 atoms, 3×3×3 k-mesh, 3×3×3 k-mesh for the density and further k-points of its own for the field's response): 13 s on 16 vCPUs (AMD EPYC).", "pydefect, image-charge correction: 2 s on 4 vCPUs (AMD EPYC).", "Its runs, timed or not, include those on its reference."]}}